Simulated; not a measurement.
{"formula": "C14H32Br6P2Se", "space_group": "P-1", "property": "effective masses", "method": {"name": "r²SCAN+rVV10 without spin–orbit coupling or phonons, as the bare bands' conductivity masses, averaged over each edge's carriers at 300 K", "program": "The DFT code and BoltzTraP2 26.3.1"}, "notes": ["A carrier's mass is the harmonic mean over directions.", "The distance to the next band is the least at one k-point, among the states within 0.1 eV of the edge.", "A density-of-states mass gives the effective density of states at 300 K, and can lie under the conductivity mass where a band isn't parabolic.", "Values are capped at 50 mₑ. A heavier mass is only rough, and the interpolation's noise can make it far too light.", "Coordinates of k are in the reciprocal axes of the conventional cell.", "The remaining notes are on the crystal's structure and ground state.", "In a crystal of molecules, the gap in r²SCAN+rVV10 was typically 35 to 45% narrower than by G₀W₀ in our tests."], "caution": "Some of these results are doubtful; see the notes after them.", "values": {"electron_mass_mₑ": 2.7, "electron_masses_by_direction_mₑ": {"at 17° from the normal to the ab plane": 1.1, "at 2° from b": 5.3, "at 23° from a": 24}, "electron_density_of_states_mass_mₑ": 5.9, "effective_density_of_conduction_states_at_300_K_per_cm3": 3.6e+20, "conduction_bottom_at": "zone-boundary point k = (0.5, −0.5, 0)", "distance_to_the_next_conduction_band_eV": 0.0, "hole_mass_mₑ": 27, "hole_masses_by_direction_mₑ": {"at 6° from b": 17, "at 10° from a": 26, "at 5° from the normal to the ab plane": "over 50"}, "hole_density_of_states_mass_mₑ": 12, "effective_density_of_valence_states_at_300_K_per_cm3": 1e+21, "valence_top_at": "zone-boundary point k = (0.5, 0, 0)", "distance_to_the_next_valence_band_eV": 0.72}, "structure": {"cell": {"a": 7.817, "b": 8.636, "c": 9.919, "alpha": 109.51, "beta": 91.34, "gamma": 103.74}, "sites": [["C", "2i", 0.0884, 0.3095, 0.6487], ["C", "2i", 0.2873, 0.3627, 0.6376], ["C", "2i", 0.3174, 0.975, 0.6263], ["C", "2i", 0.3248, 0.1101, 0.7738], ["C", "2i", 0.3484, 0.5476, 0.6454], ["C", "2i", 0.4146, 0.4765, 0.9501], ["C", "2i", 0.4249, 0.0777, 0.8912], ["H", "2i", 0.0203, 0.3354, 0.5643], ["H", "2i", 0.0393, 0.1745, 0.6322], ["H", "2i", 0.0559, 0.3836, 0.7531], ["H", "2i", 0.1891, 0.1106, 0.8012], ["H", "2i", 0.2361, 0.8546, 0.629], ["H", "2i", 0.2579, 0.0012, 0.5382], ["H", "2i", 0.2913, 0.5551, 0.547], ["H", "2i", 0.3173, 0.2793, 0.5353], ["H", "2i", 0.299, 0.6309, 0.7363], ["H", "2i", 0.2982, 0.4182, 0.9933], ["H", "2i", 0.3638, 0.948, 0.8861], ["H", "2i", 0.3867, 0.588, 0.9346], ["H", "2i", 0.4121, 0.1606, 0.9989], ["H", "2i", 0.4501, 0.9605, 0.6042], ["H", "2i", 0.4353, 0.9108, 0.1244], ["H", "2i", 0.4923, 0.5947, 0.6535], ["P", "2i", 0.4117, 0.3222, 0.7726], ["Se", "1a", 0, 0, 0], ["Br", "2i", 0.0538, 0.7063, 0.9741], ["Br", "2i", 0.1664, 0.1269, 0.2614], ["Br", "2i", 0.3189, 0.6493, 0.2807]], "relaxed_in": "r²SCAN+rVV10", "starting_structure": "a measured one from the Crystallography Open Database"}, "ground_state": {"method": "r²SCAN+rVV10", "program": "dft", "energy_above_hull_meV_per_atom": 25, "magnetic_order": "none"}, "notes_on_the_results": {"notes": ["Holes, whose edge lies at the zone-boundary point k = (0.5, 0, 0): 17.1 mₑ at 6° from b, 26.2 at 10° from a and 75 at 5° from the normal to the ab plane, with a harmonic mean of 27.3. Their density-of-states mass, with all bands and valleys, is 11.7 mₑ. At the edge's own wavevector, the next band lies 0.89 eV lower. Among the states within 0.1 eV of the edge, that vertical distance falls to about 0.72 eV."], "on_the_method": {"known_error": "We have no test on crystals of molecules or on bands as narrow as its holes', whose masses depend strongly on the functional, and whose real carriers often hop as small polarons."}}, "run_times": {"this_property": ["r²SCAN+rVV10 single point with band energies, 5 runs (55 atoms, 18 k-points): from 19 s (bands at 50 k-points) to 45 s (bands at 320 k-points) on 16 vCPUs (AMD EPYC), summing to 2.7 min.", "BoltzTraP2, band interpolation and Boltzmann transport (55 atoms, 5 bands, 571 irreducible k-points): 5 s on 4 vCPUs (AMD EPYC).", "Together these used 43 vCPU-minutes."]}}